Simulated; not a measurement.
{"formula": "YbCo3", "space_group": "R-3m", "property": "magnetic ground state among collinear orders", "method": {"name": "r²SCAN", "program": "dft", "known_error": "On metals of V to Ni other than oxides and halides in our tests, it told rightly whether a magnet has a net moment or is an antiferromagnet in 82 of 96, made strong magnets' net moments 14% too large on average, and gave moments to 13 of 22 that have no magnetic order."}, "notes": ["The moments are spins alone, and a site's is that within a sphere whose radius is about 0.4 of its atom's shortest bond.", "A label such as Yb1 counts that element's sites, in the structure's order.", "The values with spin–orbit coupling rest on a further run, with no atom moved and the spins started along c. All the others leave it out.", "Moments that are too large can reverse the polarisation's sign, as they do in iron.", "r²SCAN binds trivalent Yb too weakly, by about 0.6 eV for each Yb atom beyond its usual error, and divalent YbCl₂ by 0.4, in our tests against measurement. It also puts Yb's filled 4f levels too high, which narrows the gap of a compound of divalent Yb or closes it.", "In our tests r²SCAN made most magnetic metals' net moments too large, a few by over half. A weak moment can be several times too large, and even a large one may not be real."], "caution": "Some of these results are doubtful; see the notes after them.", "values": {"magnetic_order": "ferromagnetic", "kind_of_order_is_decided_in_this_method": true, "net_moment_μB_per_formula_unit": 4.84, "magnetisation_T": 0.98, "site_moments_μB": {"Yb1": 0.18, "Yb2": 0.13, "Co1": 1.79, "Co2": 1.93, "Co3": 1.76}, "spin_polarisation_at_fermi_level_percent": -71, "with_spin_orbit": {"sizes_of_spin_moments_μB": {"Yb": 0.1, "Co": {"from": 1.74, "to": 1.92}}, "net_spin_moment_μB_per_formula_unit": 4.71}, "without_it_on_the_same_k_points": {"sizes_of_spin_moments_μB": {"Yb": 0.14, "Co": {"from": 1.75, "to": 1.92}}, "net_spin_moment_μB_per_formula_unit": 4.78}, "list_of_orders": [{"order": "parallel spins", "energy_meV_per_magnetic_atom": 0}, {"order": "spins opposed in none of the Co2–Co3 pairs at 2.37 Å, all at 2.42 Å and none of the Co1–Co3 pairs at 2.47 Å (no moment on Yb)", "energy_meV_per_magnetic_atom": 123}, {"order": "spins opposed in half of the Co2–Co3 pairs at 2.37 Å, half at 2.42 Å and half of the Co1–Co3 pairs at 2.47 Å", "energy_meV_per_magnetic_atom": 144}, {"order": "spins opposed in all of the Co2–Co3 pairs at 2.37 Å, none at 2.42 Å and none of the Co1–Co3 pairs at 2.47 Å (no moment on Yb)", "energy_meV_per_magnetic_atom": 152}]}, "structure": {"cell": {"a": 5.043, "c": 23.395}, "sites": [["Yb", "3a", 0, 0, 0], ["Yb", "6c", 0, 0, 0.1425], ["Co", "3b", 0, 0, 0.5], ["Co", "6c", 0, 0, 0.3318], ["Co", "18h", 0.1679, 0.8321, 0.252]], "relaxed_in": "r²SCAN", "starting_structure": "a calculated one from the Materials Project"}, "ground_state": {"method": "r²SCAN", "program": "dft", "energy_above_hull_meV_per_atom": 0}, "notes_on_the_results": {"notes": ["By their coarse meshes of k-points, the list's energies can be several meV off.", "The polarisation is averaged over about 0.1 eV, and is negative since it favours the minority spin.", "This is the lowest state found from 12 collinear starts. The list's distances and energies, per Co, are from rougher runs with fewer k-points, on the structure relaxed from parallel spins. With the two compared states relaxed and with the full k-points, the best other state lies 98 meV per Co higher. The list leaves out further states, from +183 up.", "Spin–orbit coupling takes the ground state's density of states at the Fermi level from 1.02 to 1.45 per eV per atom. So large a change may come from a sharp peak, and is then unreliable."]}}